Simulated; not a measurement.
{"formula": "Na2ReCl6", "space_group": "R-3", "property": "orbital make-up of the electronic states", "method": {"name": "r²SCAN+rVV10, with Löwdin's projections of the states", "program": "our DFT code", "known_error": "In our tests on 61 crystals, our DFT code and VASP agreed within 0.05 eV on a centre and 1 point on a share nine times in ten, but another choice of orbitals often changes a share by 10 to 60% of itself, and typically moves a centre by 0.1 eV, or by 0.3 for an early metal's d and 0.7 for a metal's p."}, "notes": ["Our DFT code projects the states on free atoms' orbitals, made orthogonal by Löwdin's method, and our own script averages over energy, so counts and shares are approximate.", "A shell's centre is the mean energy of the middle 80% of its filled states, over all its element's atoms, and its marks are the means around their 10% and 90% points. Its count includes its share of the bonds, so a formally empty shell has one too.", "Energies are from the valence-band top, and states are counted down to −12 eV, or −17 for Cl 3p. A shell may have gaps between its marks, so its centre is a mean and needn't be a level. Weight in a distant band can pull a mark far out, and the centre too.", "The shares of the highest filled and the lowest empty state are means over any states that are degenerate with them. Those within 0.3 eV can differ, since a flatter band nearby can outweigh that state.", "The rest of the states lies in shells that aren't named, such as most elements' outer s, or in no orbital, as between the atoms. Most metals' empty p shells aren't projected on, so their neighbours' counts and shares take in part of that weight.", "These states are calculated without spin–orbit coupling, which would split Re 5d.", "The remaining notes are on the crystal's structure and ground state.", "Without a U, the gap in r²SCAN+rVV10 of a compound with moments on an open d shell can be several times too narrow.", "With spin–orbit coupling a gap in r²SCAN+rVV10 is usually too narrow, so it needn't be nearer the real one than the gap without.", "The magnetic orders were compared without spin–orbit coupling, which is strong on Re, and can change which is lowest.", "r²SCAN+rVV10 can choose the wrong magnetic order, or give one to a crystal that really has none."], "values": {"filled_shells": {"Re 5d": {"electrons_per_atom": 4.9, "centre_eV": -3.04, "lower_mark_eV": -4.8, "upper_mark_eV": -0.2}, "Cl 3p": {"electrons_per_atom": 5.5, "centre_eV": -2.81, "lower_mark_eV": -4.7, "upper_mark_eV": -1.5}}, "shares_within_0.3_eV_of_the_valence_band_top_percent": {"Re 5d": 56, "Cl 3p": 42, "the rest": 3}, "shares_within_0.3_eV_of_the_conduction_band_bottom_percent": {"Re 5d": 77, "Cl 3p": 19, "the rest": 4}, "shares_of_the_highest_filled_state_percent": {"Re 5d": 53, "Cl 3p": 46, "the rest": 1}, "shares_of_the_lowest_empty_state_percent": {"Re 5d": 79, "Cl 3p": 16, "the rest": 5}}, "structure": {"cell": {"a": 6.692, "c": 16.717}, "sites": [["Na", "6c", 0, 0, 0.3121], ["Re", "3a", 0, 0, 0], ["Cl", "18f", -0.0361, 0.2695, 0.9183]], "relaxed_in": "r²SCAN+rVV10", "starting_structure": "a calculated one, made by putting other elements into a structure from the Materials Project or the Crystallography Open Database and relaxing it with the learned potential PET-OMat"}, "ground_state": {"method": "r²SCAN+rVV10", "program": "our DFT code", "energy_above_hull_meV_per_atom": 12, "magnetic_order": "antiferromagnetic"}, "notes_on_the_results": {"notes": ["The remaining notes are on the crystal's structure and ground state.", "The crystal lies 12 meV per atom above another structure of this formula, one from Alexandria in space group P2_1/c."]}, "run_times": {"this_property": ["Our DFT code, r²SCAN+rVV10 single point with density of states (18 atoms, 48 k-points, 432-point k-mesh for the density of states, spin-polarised): 2.1 min on 16 vCPUs (Intel Xeon)."]}}